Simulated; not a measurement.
{"material": "amorphous SiO₂/largely crystalline HfO₂ with an oxide layer of 50% Mg and 50% V, at 3.6×10¹⁴ cations/cm²", "family": "thinner and thicker dipole layers between amorphous silica and largely crystalline hafnia", "design": {"dopant": "V", "codopant": "Mg", "share": 50, "cations": 4}, "added_cations_1e14_per_cm2": {"Mg": 1.81, "V": 1.81}, "method": "Learned potentials made this structure. NEP89 quenched the two films, and PET-MAD relaxed them, and then, with every mass set to 25 u, melted the middle of the stack at 5000 K, held it at 3200 K for 4.5 ps, cooled it to 1400 K in 9 ps and then to 100 K, and relaxed it. r²SCAN at 500 eV (PAW, Γ point, dipole correction) then relaxed it for up to 12 steps, towards 0.12 eV/Å. Atoms tagged 0 stayed where the potentials put them, and those tagged 2 moved as one body. The undoped stacks' and crystalline oxides' values were calculated beforehand in the DFT code, with the same PAW files. A threshold shift is the vacuum step of a blank, which is the same stack with a layer of HfO₂, less this stack's. The blank's layer has as many cations as this one. What HSE06 adds to the blank is taken from a blank with eight. No cell was tested for whether bonds still join the silica to the hafnia.", "check_against_measurements": "At this dose the method failed its check. With La, Al and Y, mean shifts from the blank were 0.165 V off, where predicting no shift gives 0.166, though the three came out in the measured order. From the stack with no layer, which wasn't the check's zero, they were 0.05 V off. The measured values were interpolated or scaled from other doses, and the other elements and quantities are unchecked at this one. Measured with Mg alone, in other stacks: −0.2 V (Ritzenthaler et al., ICICDT 2015) and −0.5 V (Sato et al., VLSI Symposium 2008), both at unknown doses. No measured shift was compared for V.", "limits": "There is no silicon channel, gate metal or fixed charge, and the layer was put at the interface by hand. The potentials have no explicit long-range electrostatics. PET-MAD's energies favour large dipoles more than r²SCAN's do, so it probably exaggerates differences between layers. The slab's free faces can set its gap. The melt's height is fixed by an assumed volume for each oxide, which the added thickness mostly repeats.", "note": "This is one small glass. Its step scatters from glass to glass by 0.6 to 1.2 V, depending on the layer, so only the mean of many is a prediction. A state's shares are as the DFT code divides it among the atoms, and another division would give other shares.", "zero_of_the_shifts": "The blank only adds HfO₂ to HfO₂, which should shift nothing, yet its vacuum step lies 0.21 ± 0.05 V from that of the stack with no layer, for an unknown cause. So the zero of these shifts is unsure by about that much, and those from the blank were mostly more negative than the measured ones. This layer's mean shift is negative from the blank and positive from the stack with no layer, so the calculation doesn't show which way it moves a threshold.", "threshold_shift_of_all_cells_V": {"mean": -0.188, "standard_error": 0.069, "cells": 125, "mean_from_the_stack_with_no_layer": 0.022}, "r2SCAN": {"vacuum_step_hafnia_less_silica_eV": -1.154, "slab_gap_eV": 2.145, "highest_filled_state_shares": {"O": 0.95, "Si": 0.0, "Hf": 0.05, "Mg": 0.0, "V": 0.0}, "lowest_empty_state_shares": {"O": 0.26, "Si": 0.01, "Hf": 0.02, "Mg": 0.0, "V": 0.7}, "threshold_shift_V": -0.684, "largest_force_left_eV_per_angstrom": 0.103, "dopants": {"Mg": {"effective_coordination_number": 4.25, "oxygen_bond_angstrom": 2.038, "share_of_its_oxygens_on_Si": 0.67, "share_of_its_oxygens_on_Hf": 0.44}, "V": {"effective_coordination_number": 4.18, "oxygen_bond_angstrom": 1.736, "share_of_its_oxygens_on_Si": 0.44, "share_of_its_oxygens_on_Hf": 0.56}}, "Si_O_Si_bridges": 42, "oxygens_on_one_Si": 12, "O_O_bonds": 0}, "structure_from_the_learned_potentials": {"cell_angstrom": [10.5, 10.5, 28.0], "elements": "O Si Si O O Si Si O O Si O O O O O O Si Si O O O O O Si O O O O O Si O O Si Si Si O O O O O Si O Si O O Si O Si O O O O O O Si Si Si O Si O Si O O O O O Si Si Si O O O O O O O Hf O O Hf Hf O Hf O Hf O O Hf O O O Hf O O Hf O Hf O O Hf O O O O Hf O O O Hf Hf O O O Hf O Hf O Hf O O O Hf O Hf O Hf O O O Hf O O Hf O O Hf O Hf O O O Hf O O O O Mg V O O Mg O O V O", "tags": "01110110100100100000110011110000010110001101001101000110001101001101100012212112121121211212222111121122221221122221211121122112121112212211212211111111111", "positions_angstrom": [[3.617, 1.126, 7.574], [7.575, 1.72, 14.05], [6.741, 1.575, 11.205], [7.793, 0.829, 10.221], [2.63, 7.328, 5.748], [7.054, 5.985, 12.001], [1.426, 1.237, 10.973], [6.095, 4.151, 5.985], [3.013, 2.785, 14.402], [1.507, 3.139, 6.371], [9.418, 0.23, 6.202], [1.876, 7.997, 10.264], [2.141, 4.634, 6.132], [0.182, 6.115, 6.194], [7.694, 2.002, 12.464], [10.441, 2.784, 6.038], [6.279, 2.517, 6.175], [1.749, 6.162, 6.524], [7.219, 9.412, 7.053], [8.988, 1.961, 8.125], [6.12, 2.82, 10.354], [8.781, 1.12, 14.939], [2.459, 2.173, 5.474], [8.832, 9.543, 7.154], [6.5, 4.931, 13.125], [4.179, 8.742, 11.009], [0.343, 5.033, 10.658], [1.943, 10.306, 11.542], [9.32, 8.074, 6.758], [2.61, 7.685, 8.843], [4.846, 8.746, 6.515], [6.202, 2.205, 7.774], [6.778, 5.261, 6.975], [9.415, 7.624, 12.859], [9.443, 6.507, 7.13], [10.498, 1.163, 10.229], [5.485, 0.714, 11.828], [1.699, 2.822, 7.965], [9.465, 6.393, 8.761], [7.808, 2.2, 5.723], [0.466, 5.718, 15.013], [5.814, 6.655, 11.179], [3.26, 8.761, 6.291], [7.606, 3.163, 14.844], [5.09, 1.649, 5.458], [9.194, 1.832, 6.5], [2.672, 1.706, 10.051], [2.61, 8.862, 11.47], [9.324, 9.931, 8.653], [8.131, 5.432, 10.931], [3.969, 6.852, 9.157], [2.619, 8.9, 7.769], [6.53, 4.688, 8.475], [9.908, 7.255, 11.339], [5.272, 0.033, 13.334], [3.077, 2.262, 8.602], [6.088, 8.315, 7.421], [6.265, 6.781, 6.93], [9.593, 5.933, 10.329], [1.27, 2.224, 12.26], [3.602, 1.123, 5.944], [3.791, 10.15, 13.962], [8.343, 5.433, 6.631], [1.749, 6.509, 8.131], [7.794, 7.17, 12.928], [2.266, 7.98, 12.79], [5.746, 3.326, 8.852], [9.16, 0.885, 9.35], [5.045, 7.628, 10.154], [5.972, 8.356, 9.053], [3.092, 10.142, 5.441], [4.138, 3.494, 8.702], [1.033, 9.041, 15.764], [0.354, 8.024, 20.536], [0.403, 9.776, 22.49], [6.75, 9.627, 18.98], [1.768, 9.774, 21.015], [6.864, 6.26, 18.954], [8.195, 8.952, 15.459], [7.017, 2.767, 21.034], [5.078, 8.126, 18.466], [5.606, 1.022, 20.545], [8.103, 2.35, 16.911], [4.447, 2.466, 17.665], [9.609, 4.518, 22.126], [2.486, 4.759, 12.558], [8.461, 9.771, 22.556], [0.666, 4.577, 18.204], [0.629, 4.169, 14.411], [8.129, 4.517, 20.747], [6.104, 9.166, 13.358], [7.017, 6.268, 21.034], [3.204, 9.772, 22.55], [8.463, 6.271, 22.556], [1.768, 2.773, 21.013], [7.0, 4.127, 16.837], [8.038, 9.41, 17.405], [7.207, 6.099, 15.304], [1.943, 6.452, 15.007], [7.02, 9.769, 21.029], [1.383, 9.876, 18.809], [4.249, 9.899, 18.432], [5.647, 2.767, 22.506], [5.602, 4.517, 20.547], [1.767, 6.274, 21.015], [2.883, 8.024, 20.731], [10.428, 5.615, 16.52], [8.132, 8.019, 20.742], [9.607, 8.02, 22.125], [5.959, 4.64, 18.458], [9.57, 8.286, 17.834], [5.603, 8.013, 20.547], [8.462, 2.767, 22.559], [9.609, 1.021, 22.124], [5.648, 6.266, 22.506], [6.557, 7.994, 14.854], [0.352, 4.522, 20.534], [2.735, 8.567, 14.759], [6.802, 0.794, 16.977], [1.408, 6.376, 18.789], [0.404, 2.773, 22.491], [2.942, 2.636, 16.424], [6.889, 2.697, 18.89], [4.35, 4.521, 22.128], [5.647, 9.77, 22.497], [3.566, 6.066, 16.243], [4.493, 6.019, 18.029], [2.886, 1.022, 20.729], [9.766, 3.082, 17.818], [4.351, 8.02, 22.128], [4.481, 7.386, 14.9], [3.055, 7.921, 16.96], [0.5, 1.192, 18.347], [2.882, 4.526, 20.732], [0.403, 6.271, 22.492], [5.491, 0.94, 18.466], [0.357, 1.027, 20.534], [4.352, 1.02, 22.126], [1.561, 1.331, 16.668], [1.631, 2.857, 18.885], [8.134, 1.02, 20.739], [1.016, 8.207, 17.811], [3.205, 2.772, 22.542], [3.205, 6.274, 22.547], [9.779, 9.1, 13.19], [9.251, 0.567, 17.605], [9.855, 9.908, 14.896], [6.516, 4.643, 14.956], [6.192, 8.312, 16.853], [4.873, 4.62, 15.441], [1.359, 6.267, 11.767], [2.312, 4.456, 16.866], [10.156, 6.49, 13.826], [1.847, 3.476, 13.346], [6.075, 1.098, 14.3]]}, "structure_after_r2SCAN": {"cell_angstrom": [10.5, 10.5, 28.0], "elements": "O Si Si O O Si Si O O Si O O O O O O Si Si O O O O O Si O O O O O Si O O Si Si Si O O O O O Si O Si O O Si O Si O O O O O O Si Si Si O Si O Si O O O O O Si Si Si O O O O O O O Hf O O Hf Hf O Hf O Hf O O Hf O O O Hf O O Hf O Hf O O Hf O O O O Hf O O O Hf Hf O O O Hf O Hf O Hf O O O Hf O Hf O Hf O O O Hf O O Hf O O Hf O Hf O O O Hf O O O O Mg V O O Mg O O V O", "tags": "01110110100100100000110011110000010110001101001101000110001101001101100012212112121121211212222111121122221221122221211121122112121112212211212211111111111", "positions_angstrom": [[3.617, 1.126, 7.574], [7.667, 1.893, 13.928], [6.795, 1.662, 11.14], [7.789, 0.833, 10.179], [2.63, 7.328, 5.748], [7.088, 6.093, 11.952], [1.425, 1.304, 10.973], [6.095, 4.151, 5.985], [3.17, 3.058, 14.257], [1.507, 3.139, 6.371], [9.418, 0.23, 6.202], [1.875, 8.042, 10.245], [2.141, 4.634, 6.132], [0.182, 6.115, 6.194], [7.78, 2.131, 12.344], [10.441, 2.784, 6.038], [6.279, 2.517, 6.175], [1.749, 6.162, 6.524], [7.219, 9.412, 7.053], [8.988, 1.961, 8.125], [6.182, 2.922, 10.34], [8.932, 1.323, 14.747], [2.459, 2.173, 5.474], [8.832, 9.543, 7.154], [6.549, 5.058, 13.087], [4.178, 8.822, 10.936], [0.354, 5.079, 10.698], [1.923, 10.369, 11.538], [9.32, 8.074, 6.758], [2.61, 7.685, 8.843], [4.846, 8.746, 6.515], [6.202, 2.205, 7.774], [6.778, 5.261, 6.975], [9.455, 7.796, 12.695], [9.443, 6.507, 7.13], [10.494, 1.202, 10.234], [5.494, 0.876, 11.729], [1.699, 2.822, 7.965], [9.465, 6.393, 8.761], [7.808, 2.2, 5.723], [0.572, 5.958, 14.869], [5.802, 6.708, 11.173], [3.26, 8.761, 6.291], [7.685, 3.336, 14.711], [5.09, 1.649, 5.458], [9.194, 1.832, 6.5], [2.682, 1.711, 10.043], [2.622, 8.949, 11.416], [9.324, 9.931, 8.653], [8.145, 5.484, 10.909], [3.969, 6.852, 9.157], [2.619, 8.9, 7.769], [6.53, 4.688, 8.475], [9.922, 7.348, 11.202], [5.339, 0.218, 13.226], [3.077, 2.262, 8.602], [6.088, 8.315, 7.421], [6.265, 6.781, 6.93], [9.609, 5.96, 10.316], [1.33, 2.34, 12.226], [3.602, 1.123, 5.944], [3.868, 10.366, 13.849], [8.343, 5.433, 6.631], [1.749, 6.509, 8.131], [7.838, 7.331, 12.796], [2.321, 8.083, 12.738], [5.746, 3.326, 8.852], [9.171, 0.888, 9.345], [5.031, 7.659, 10.141], [5.972, 8.356, 9.053], [3.092, 10.142, 5.441], [4.138, 3.494, 8.702], [1.111, 9.281, 15.592], [0.604, 8.351, 20.27], [0.652, 10.103, 22.225], [6.938, 9.95, 18.732], [2.018, 10.101, 20.75], [7.106, 6.547, 18.686], [8.33, 9.155, 15.226], [7.267, 3.094, 20.769], [5.218, 8.475, 18.26], [5.856, 1.349, 20.28], [8.314, 2.604, 16.725], [4.664, 2.827, 17.488], [9.859, 4.845, 21.861], [2.615, 4.91, 12.361], [8.711, 10.098, 22.29], [0.82, 4.863, 18.007], [0.771, 4.417, 14.249], [8.378, 4.844, 20.482], [6.174, 9.355, 13.188], [7.267, 6.595, 20.768], [3.454, 10.099, 22.285], [8.713, 6.598, 22.29], [2.018, 3.1, 20.748], [7.3, 4.441, 16.662], [8.196, 9.696, 17.148], [7.358, 6.347, 15.15], [2.031, 6.705, 14.922], [7.27, 10.096, 20.764], [1.573, 10.178, 18.574], [4.42, 10.251, 18.21], [5.897, 3.094, 22.241], [5.851, 4.844, 20.282], [2.017, 6.601, 20.75], [3.133, 8.351, 20.466], [10.497, 5.85, 16.358], [8.381, 8.346, 20.477], [9.857, 8.347, 21.86], [6.147, 4.968, 18.21], [9.694, 8.569, 17.657], [5.853, 8.34, 20.282], [8.712, 3.094, 22.294], [9.859, 1.348, 21.859], [5.898, 6.593, 22.241], [6.656, 8.21, 14.682], [0.601, 4.85, 20.269], [2.833, 8.792, 14.652], [6.98, 1.092, 16.738], [1.621, 6.668, 18.537], [0.654, 3.1, 22.226], [3.12, 2.93, 16.291], [7.111, 3.0, 18.641], [4.6, 4.848, 21.863], [5.896, 10.097, 22.232], [3.674, 6.343, 16.147], [4.656, 6.365, 17.898], [3.135, 1.349, 20.464], [9.987, 3.321, 17.636], [4.6, 8.347, 21.863], [4.585, 7.585, 14.751], [3.194, 8.244, 16.784], [0.696, 1.485, 18.098], [3.131, 4.853, 20.466], [0.653, 6.598, 22.227], [5.69, 1.263, 18.231], [0.606, 1.354, 20.268], [4.601, 1.347, 21.861], [1.78, 1.575, 16.439], [1.871, 3.15, 18.618], [8.384, 1.347, 20.474], [1.131, 8.5, 17.639], [3.454, 3.1, 22.277], [3.454, 6.601, 22.282], [9.834, 9.282, 12.943], [9.438, 0.835, 17.381], [9.978, 10.112, 14.632], [6.656, 4.87, 14.906], [6.311, 8.638, 16.639], [5.021, 4.866, 15.463], [1.383, 6.391, 11.706], [2.436, 4.734, 16.667], [10.252, 6.707, 13.674], [1.971, 3.669, 13.202], [6.174, 1.262, 14.182]]}, "run_times": ["melt and quench of 2 cells with the learned potential PET-MAD, 64 runs (155 atoms): 1,816 to 5,618 s each on 4 vCPUs (AMD EPYC, Intel Xeon).", "r²SCAN relaxation, 128 runs (155 atoms): 90 to 798 s each on 16 vCPUs (AMD EPYC, Intel Xeon).", "HSE06 single point, 4 runs (155 atoms): 434 to 780 s each on 16 vCPUs (AMD EPYC)."]}